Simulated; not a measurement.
{"formula": "Cu2Au5Al", "space_group": "Pbam", "property": "Mössbauer parameters", "of": {"nucleus": "197Au"}, "method": {"name": "r²SCAN", "program": "dft", "known_error": "Those of linear gold(I) were 11 to 38% too small, and those of square-planar gold(III) up to 1.9 mm/s off, most of all where the measured one is near zero."}, "notes": ["Spin–orbit coupling is left out, which can move the gradients at and beside Au. In our tests it moved some heavy elements' by next to nothing, and Bi's in Bi₂Se₃ by over half.", "Where the asymmetry is near 1, the signs and Vzz's axis say little."], "caution": "Some of these results are doubtful; see the notes after them.", "structure": {"cell": {"a": 5.548, "b": 10.971, "c": 4.113}, "sites": [["Cu", "4g", 0.1981, 0.1325, 0], ["Au", "2b", 0, 0, 0.5], ["Au", "4g", 0.2054, 0.3897, 0], ["Au", "4h", 0.0603, 0.7356, 0.5], ["Al", "2d", 0, 0.5, 0.5]], "relaxed_in": "r²SCAN", "starting_structure": "a calculated one from the Alexandria database"}, "values": {"sites": {"Au1": {"isomer_shift_mm_per_s": null, "quadrupole_splitting_mm_per_s": 1.07, "Vzz_1e21_V_per_m2": 9.37, "asymmetry": 0.67, "Vzz_axis": "at 54° to its shortest bond (to Cu)"}, "Au2": {"isomer_shift_mm_per_s": null, "quadrupole_splitting_mm_per_s": -0.82, "Vzz_1e21_V_per_m2": -7.27, "asymmetry": 0.64, "Vzz_axis": "at 89° to its shortest bond (to Al)"}, "Au3": {"isomer_shift_mm_per_s": null, "quadrupole_splitting_mm_per_s": 0.87, "Vzz_1e21_V_per_m2": 7.23, "asymmetry": 0.92, "Vzz_axis": "along b (towards a neighbouring Al)"}}}, "ground_state": {"method": "r²SCAN", "program": "dft", "energy_above_hull_meV_per_atom": 11, "magnetic_order": "none"}, "notes_on_the_results": {"notes": ["The parameters are for atoms at rest. Velocities are for the γ ray of 77.3 keV. The splitting has the sign of eQVzz, for the ground level's tabulated quadrupole moment Q of +547 mb (Stone, IAEA, INDC(NDS)-0833, 2021). A site's number counts its element's sites in the structure's order.", "At Au1 the isomer shift comes out as +1.18 mm/s.", "At Au1, a coarser mesh of k-points changes the quadrupole splitting by 0.07 mm/s.", "At Au2 the isomer shift comes out as +1.56 mm/s.", "At Au3 the isomer shift comes out as +0.99 mm/s.", "At Au3, a coarser mesh of k-points changes the quadrupole splitting by 0.07 mm/s.", "By Löwdin's projections in the DFT code, Au1's d orbitals hold 9.72 electrons, and dxy + dx²−y² − (dxz + dyz)/2 − dz² is +0.03, with z along the axis of Vzz; Au2's d orbitals hold 9.70 electrons, and dxy + dx²−y² − (dxz + dyz)/2 − dz² is −0.04, with z along the axis of Vzz; Au3's d orbitals hold 9.73 electrons, and dxy + dx²−y² − (dxz + dyz)/2 − dz² is +0.04, with z along the axis of Vzz. These counts move charge from anions to cations, so they compare only between sites with like neighbours, and to about 0.03 electron. A positive imbalance makes Vzz more positive, but uneven p orbitals, which aren't counted, often outweigh it.", "The isomer shift is against a source in Pt, from the density at the nucleus by a straight line that is fitted to the measured shifts of 12 sites. It misses those by nearly a fifth of their range, so the shift isn't given as a value."]}, "run_times": {"this_property": ["r²SCAN single point with electric field gradients (16 atoms, 704 k-points): 5.6 min on 4 vCPUs (Intel Xeon).", "r²SCAN single point with electric field gradients on a coarser k-mesh as a check (16 atoms, 378 k-points): 2.1 min on 4 vCPUs (Intel Xeon).", "r²SCAN single point (16 atoms, 378 k-points): 41 s on 16 vCPUs (Intel Xeon).", "Together these used 42 vCPU-minutes."]}}